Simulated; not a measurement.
{"material": "amorphous SiO₂/largely crystalline HfO₂ with an oxide layer of 75% Ba and 25% Eu", "family": "dipole layers between amorphous silica and largely crystalline hafnia", "design": {"dopant": "Eu", "codopant": "Ba", "share": 75}, "added_cations_1e14_per_cm2": {"Ba": 5.44, "Eu": 1.81}, "method": "Learned potentials made this structure. NEP89 quenched the two films, and PET-MAD relaxed them, and then, with every mass set to 25 u, melted the middle of the stack at 5000 K, held it at 3200 K for 4.5 ps, cooled it to 1400 K in 9 ps and then to 100 K, and relaxed it. r²SCAN in VASP at 420 eV (PAW, Γ point, dipole correction) then relaxed it for up to 12 steps, towards 0.12 eV/Å. Atoms tagged 0 stayed where the potentials put them, and those tagged 2 moved as one body. A threshold shift is the vacuum step of a blank, which is the same stack with a layer of HfO₂, less this stack's. The learned potential is poor for open 4f shells, so it melted Y in place of Eu, and only the DFT relaxation tells the two apart. There Eu is trivalent, with its 4f electrons held in the core, so their levels are left out of the gap. Our DFT code has no PAW file of Eu, Gd or Yb with 4f in the core, so VASP calculated these cells. The undoped ones are our DFT code's.", "check_against_measurements": "This method missed its check: for six elements, differences between mean shifts were 0.32 V off, where 0.25 was allowed and predicting no change gives 0.44. That supports a large change's direction, and not its size. The other quantities are unchecked. No measured shift was compared for Ba. No measured shift was compared for Eu.", "limits": "There is no silicon channel, gate metal or fixed charge, and the layer was put at the interface by hand. The potentials have no explicit long-range electrostatics. PET-MAD's energies favour large dipoles more than r²SCAN's do, so it probably exaggerates differences between layers. The slab's free faces can set its gap. The melt's height is fixed by an assumed volume for each oxide, which the added thickness mostly repeats.", "note": "This is one small glass. Its step scatters from glass to glass by 0.6 to 1.2 V, depending on the layer, so only the mean of many is a prediction. A state's shares are of its weight inside VASP's PAW spheres, and another division would give other shares.", "zero_of_the_shifts": "The blank only adds HfO₂ to HfO₂, which should shift nothing, yet its vacuum step lies 0.26 ± 0.05 V from that of the stack with no layer, for an unknown cause. So the zero of these shifts is unsure by about that much, and those from the blank were mostly more negative than the measured ones.", "threshold_shift_of_all_cells_V": {"mean": -1.198, "standard_error": 0.086, "cells": 127, "mean_from_the_stack_with_no_layer": -0.934}, "r2SCAN": {"vacuum_step_hafnia_less_silica_eV": 0.098, "slab_gap_eV": 3.7, "highest_filled_state_shares": {"O": 0.91, "Si": 0.0, "Hf": 0.07, "Eu": 0.01, "Ba": 0.01}, "lowest_empty_state_shares": {"O": 0.58, "Si": 0.36, "Hf": 0.0, "Eu": 0.0, "Ba": 0.05}, "threshold_shift_V": -0.872, "largest_force_left_eV_per_angstrom": 0.174, "dopants": {"Ba": {"effective_coordination_number": 5.25, "oxygen_bond_angstrom": 2.734, "share_of_its_oxygens_on_Si": 0.63, "share_of_its_oxygens_on_Hf": 0.48}, "Eu": {"effective_coordination_number": 5.64, "oxygen_bond_angstrom": 2.338, "share_of_its_oxygens_on_Si": 0.15, "share_of_its_oxygens_on_Hf": 0.85}}, "Si_O_Si_bridges": 42, "oxygens_on_one_Si": 12, "O_O_bonds": 0}, "structure_from_the_learned_potentials": {"cell_angstrom": [10.5, 10.5, 30.0], "elements": "O O O O O O Si O O O O Si O Si O O O O O O Si Si O O O Si O O Si Si O O Si O O O Si Si O O O Si O Si O Si O O O O O Si Si Si O O Si Si O Si O Si O Si O O O Si O O O Si O O O Hf O O O Hf Hf Hf O O O Hf Hf O O O O O O O O O O O Hf O O Hf O Hf O Hf O O Hf Hf O O Hf O O Hf Hf Hf O O O O O Hf Hf Hf O O O O O O Hf O O O Hf Hf O O Hf Hf O O O Eu Ba Eu O Ba O Ba O Ba O O O O Ba Ba O", "tags": "10001101011011010100010001101011110100110100101110011000110110110010001012112222121121221212222111111221211221212112211222212111121221121112221211111111111111111", "positions_angstrom": [[0.065, 5.225, 13.032], [0.661, 9.747, 8.34], [6.392, 0.08, 6.075], [7.056, 6.276, 7.965], [8.676, 9.907, 9.904], [6.836, 4.022, 9.833], [3.548, 4.322, 8.586], [2.772, 9.217, 11.347], [1.014, 5.761, 5.717], [10.454, 8.057, 10.194], [3.092, 7.849, 16.155], [2.032, 4.522, 6.016], [4.969, 4.72, 12.338], [7.05, 10.052, 9.956], [0.21, 8.219, 6.222], [8.746, 2.241, 9.669], [8.786, 9.761, 7.064], [3.787, 5.31, 9.843], [6.623, 9.384, 8.489], [3.448, 2.837, 9.234], [7.683, 5.137, 8.896], [4.222, 7.85, 15.024], [4.848, 4.446, 7.617], [6.923, 8.059, 6.139], [3.56, 4.6, 5.364], [10.18, 6.526, 9.698], [7.472, 2.623, 12.051], [0.083, 6.417, 8.128], [10.308, 9.663, 9.821], [8.781, 2.547, 8.089], [6.157, 9.227, 10.973], [2.422, 4.445, 11.974], [2.832, 8.087, 12.434], [3.686, 6.881, 11.737], [0.452, 0.403, 5.961], [0.312, 2.958, 11.573], [10.4, 6.648, 6.518], [6.131, 1.59, 6.642], [0.594, 5.446, 10.48], [9.397, 7.709, 13.358], [1.228, 3.154, 5.567], [0.794, 4.485, 11.788], [7.602, 1.926, 7.201], [0.953, 1.858, 6.528], [1.461, 7.48, 12.992], [5.069, 4.354, 6.01], [8.633, 6.023, 9.893], [6.946, 5.317, 14.059], [6.989, 0.388, 13.58], [2.431, 1.623, 7.137], [10.278, 2.245, 7.582], [0.347, 1.37, 12.062], [7.354, 2.557, 10.458], [3.51, 1.493, 8.33], [5.62, 2.829, 5.69], [5.017, 1.381, 7.796], [5.357, 4.953, 13.967], [7.959, 1.634, 13.303], [8.871, 6.285, 6.032], [3.715, 5.286, 11.504], [0.379, 0.322, 10.78], [7.275, 6.494, 6.373], [8.012, 2.524, 14.656], [0.127, 6.76, 13.652], [2.263, 4.556, 7.628], [8.531, 4.134, 7.957], [6.539, 1.158, 10.115], [10.399, 9.663, 6.894], [6.222, 5.468, 5.618], [3.064, 0.186, 9.139], [3.679, 8.704, 13.699], [7.186, 9.444, 6.954], [1.613, 1.064, 12.972], [4.035, 10.197, 24.624], [4.166, 1.262, 20.987], [8.973, 8.026, 20.508], [9.271, 2.551, 22.622], [7.531, 7.757, 24.578], [7.537, 10.2, 24.626], [5.782, 3.798, 24.206], [5.364, 3.206, 20.604], [7.534, 1.14, 23.101], [9.948, 4.106, 16.068], [7.482, 1.447, 20.952], [4.033, 2.504, 24.573], [0.466, 10.291, 18.386], [4.037, 6.385, 23.1], [9.284, 0.021, 22.812], [9.146, 6.812, 18.953], [4.032, 4.948, 24.632], [2.263, 10.256, 19.352], [2.277, 2.544, 22.621], [0.538, 4.944, 24.636], [9.279, 7.798, 22.621], [5.786, 0.022, 22.809], [9.618, 1.286, 18.811], [0.038, 8.65, 17.32], [5.674, 2.087, 19.077], [1.913, 5.334, 19.953], [7.572, 6.54, 21.027], [8.768, 3.912, 19.262], [5.787, 9.05, 24.198], [5.78, 2.548, 22.618], [5.684, 7.188, 20.479], [7.532, 4.949, 24.636], [9.316, 2.401, 20.454], [8.424, 6.144, 16.688], [0.528, 2.502, 24.577], [9.281, 3.799, 24.211], [5.84, 0.124, 20.009], [5.786, 5.269, 22.816], [3.47, 3.831, 20.273], [7.534, 6.388, 23.106], [6.94, 4.09, 17.099], [9.463, 1.083, 12.898], [2.288, 9.046, 24.199], [0.538, 6.382, 23.104], [8.085, 4.412, 15.531], [3.912, 6.413, 21.033], [2.293, 7.794, 22.614], [7.527, 2.506, 24.579], [4.041, 7.755, 24.572], [9.286, 5.272, 22.824], [2.211, 8.495, 20.513], [4.034, 1.136, 23.099], [10.348, 6.626, 17.138], [0.774, 6.572, 20.996], [7.289, 9.1, 20.292], [0.522, 1.257, 21.029], [0.543, 7.753, 24.571], [5.622, 10.165, 18.148], [2.286, 5.266, 22.814], [9.285, 9.051, 24.204], [0.785, 3.615, 20.202], [5.898, 7.012, 18.502], [0.536, 10.193, 24.63], [7.603, 5.412, 18.564], [2.281, 2.031, 20.247], [4.494, 8.943, 20.261], [2.282, 0.018, 22.81], [0.533, 1.134, 23.103], [2.284, 3.798, 24.206], [0.688, 0.856, 16.74], [5.787, 7.797, 22.614], [1.116, 5.28, 18.084], [0.286, 3.014, 17.653], [0.811, 9.74, 14.86], [4.351, 8.442, 17.862], [2.538, 7.316, 19.038], [7.006, 8.138, 13.226], [0.19, 9.028, 20.187], [4.0, 8.445, 9.32], [2.292, 2.391, 18.331], [6.781, 0.643, 16.209], [4.603, 6.373, 14.412], [0.421, 6.733, 15.236], [5.498, 8.636, 15.636], [6.055, 4.864, 19.833], [3.896, 0.923, 11.863], [4.316, 3.855, 17.292], [4.887, 3.722, 14.851]]}, "structure_after_r2SCAN": {"cell_angstrom": [10.5, 10.5, 30.0], "elements": "O O O O O O Si O O O O Si O Si O O O O O O Si Si O O O Si O O Si Si O O Si O O O Si Si O O O Si O Si O Si O O O O O Si Si Si O O Si Si O Si O Si O Si O O O Si O O O Si O O O Hf O O O Hf Hf Hf O O O Hf Hf O O O O O O O O O O O Hf O O Hf O Hf O Hf O O Hf Hf O O Hf O O Hf Hf Hf O O O O O Hf Hf Hf O O O O O O Hf O O O Hf Hf O O Hf Hf O O O Eu Ba Eu O Ba O Ba O Ba O O O O Ba Ba O", "tags": "10001101011011010100010001101011110100110100101110011000110110110010001012112222121121221212222111111221211221212112211222212111121221121112221211111111111111111", "positions_angstrom": [[0.024, 5.186, 12.992], [0.661, 9.747, 8.34], [6.392, 0.08, 6.075], [7.056, 6.276, 7.965], [8.678, 9.904, 9.9], [6.834, 4.026, 9.827], [3.548, 4.322, 8.586], [2.662, 9.135, 11.211], [1.014, 5.761, 5.717], [10.449, 8.049, 10.184], [2.918, 7.976, 15.981], [2.032, 4.522, 6.016], [4.965, 4.688, 12.335], [7.056, 10.06, 9.964], [0.21, 8.219, 6.222], [8.753, 2.256, 9.67], [8.786, 9.761, 7.064], [3.798, 5.303, 9.829], [6.623, 9.384, 8.489], [3.448, 2.837, 9.234], [7.683, 5.137, 8.896], [4.096, 7.81, 14.909], [4.848, 4.446, 7.617], [6.923, 8.059, 6.139], [3.56, 4.6, 5.364], [10.176, 6.521, 9.701], [7.486, 2.643, 12.058], [0.083, 6.417, 8.128], [10.317, 9.656, 9.83], [8.781, 2.547, 8.089], [6.151, 9.258, 10.995], [2.423, 4.5, 11.974], [2.815, 8.042, 12.329], [3.757, 6.89, 11.657], [0.452, 0.403, 5.961], [0.376, 2.937, 11.549], [10.4, 6.648, 6.518], [6.131, 1.59, 6.642], [0.6, 5.43, 10.45], [9.416, 7.697, 13.207], [1.228, 3.154, 5.567], [0.804, 4.476, 11.765], [7.602, 1.926, 7.201], [0.953, 1.858, 6.528], [1.503, 7.357, 12.918], [5.069, 4.354, 6.01], [8.632, 6.024, 9.89], [6.838, 5.465, 14.07], [7.036, 0.526, 13.746], [2.431, 1.623, 7.137], [10.278, 2.245, 7.582], [0.375, 1.359, 12.063], [7.362, 2.566, 10.47], [3.51, 1.493, 8.33], [5.62, 2.829, 5.69], [5.017, 1.381, 7.796], [5.289, 4.958, 13.966], [8.016, 1.725, 13.352], [8.871, 6.285, 6.032], [3.739, 5.288, 11.488], [0.379, 0.325, 10.771], [7.275, 6.494, 6.373], [8.168, 2.732, 14.613], [0.116, 6.736, 13.571], [2.263, 4.556, 7.628], [8.531, 4.134, 7.957], [6.555, 1.165, 10.102], [10.399, 9.663, 6.894], [6.222, 5.468, 5.618], [3.064, 0.186, 9.139], [3.691, 8.703, 13.553], [7.186, 9.444, 6.954], [1.64, 1.017, 12.965], [4.017, 10.052, 24.474], [4.168, 1.154, 20.84], [8.993, 7.857, 20.396], [9.253, 2.405, 22.472], [7.513, 7.612, 24.428], [7.519, 10.054, 24.477], [5.764, 3.653, 24.056], [5.35, 3.085, 20.483], [7.516, 0.994, 22.951], [9.916, 4.385, 16.178], [7.487, 1.273, 20.826], [4.015, 2.359, 24.424], [0.414, 10.134, 18.307], [4.019, 6.239, 22.95], [9.266, -0.125, 22.663], [9.214, 6.602, 18.891], [4.014, 4.802, 24.482], [2.249, 10.125, 19.215], [2.259, 2.399, 22.471], [0.519, 4.799, 24.486], [9.261, 7.653, 22.471], [5.768, -0.124, 22.659], [9.564, 1.16, 18.675], [0.003, 8.514, 17.259], [5.722, 2.007, 18.956], [1.918, 5.215, 19.878], [7.545, 6.38, 20.854], [8.721, 3.773, 19.189], [5.769, 8.904, 24.049], [5.762, 2.402, 22.468], [5.656, 7.096, 20.343], [7.514, 4.804, 24.486], [9.318, 2.249, 20.324], [8.292, 6.245, 16.658], [0.509, 2.357, 24.427], [9.263, 3.654, 24.061], [5.892, -0.006, 19.913], [5.768, 5.123, 22.666], [3.46, 3.717, 20.189], [7.516, 6.242, 22.956], [6.946, 4.048, 17.012], [9.474, 1.117, 12.877], [2.27, 8.901, 24.049], [0.52, 6.236, 22.954], [8.049, 4.597, 15.486], [3.885, 6.314, 20.897], [2.275, 7.648, 22.464], [7.509, 2.361, 24.429], [4.023, 7.61, 24.422], [9.268, 5.127, 22.674], [2.218, 8.381, 20.391], [4.016, 0.99, 22.949], [10.31, 6.449, 17.05], [0.732, 6.419, 20.878], [7.295, 8.923, 20.188], [0.521, 1.122, 20.876], [0.525, 7.607, 24.421], [5.755, 10.099, 18.046], [2.268, 5.121, 22.664], [9.267, 8.906, 24.054], [0.778, 3.461, 20.025], [5.809, 6.888, 18.378], [0.517, 10.048, 24.48], [7.603, 5.307, 18.549], [2.302, 1.909, 20.103], [4.51, 8.862, 20.142], [2.264, -0.127, 22.66], [0.515, 0.989, 22.954], [2.265, 3.653, 24.056], [0.719, 0.74, 16.706], [5.769, 7.652, 22.464], [1.231, 5.179, 17.985], [0.343, 2.917, 17.542], [0.827, 9.605, 14.849], [4.335, 8.459, 17.724], [2.535, 7.203, 18.936], [7.042, 8.356, 13.397], [0.187, 8.887, 20.104], [4.068, 8.427, 9.283], [2.405, 2.341, 18.209], [6.582, 1.349, 16.434], [4.335, 6.262, 14.391], [0.367, 6.747, 15.155], [5.418, 8.448, 15.552], [5.991, 4.749, 19.692], [3.902, 0.776, 11.838], [4.192, 4.234, 17.291], [4.934, 3.704, 14.885]]}, "run_times": ["melt and quench of 2 cells with the learned potential PET-MAD, 64 runs (161 atoms): 1,944 to 5,264 s each on 4 vCPUs (AMD EPYC, Intel Xeon).", "r²SCAN relaxation in VASP, 128 runs (161 atoms): 1,142 to 6,429 s each on 16 vCPUs (AMD EPYC, Intel Xeon).", "HSE06 single point in VASP, 4 runs (161 atoms): 1,401 to 2,580 s each on 16 vCPUs (AMD EPYC)."]}